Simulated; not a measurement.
{"formula": "CaSc2O4", "space_group": "Fd-3m", "property": "point defect", "of": {"defect": "Sc vacancy"}, "method": {"name": "HSE06 supercell at one k-point, with the atoms held where r²SCAN left them after a search in PBEsol, and corrected for its size", "program": "VASP 6.6.1, with our DFT code for the band gap and the permittivities, and pydefect 0.10.1 for the correction", "known_error": "This sort of defect wasn't checked systematically, but donors' levels deeper than 0.1 eV were 0.3 eV from measured ones on average, and anion vacancies' 0.5 eV; it binds localised holes less deeply than our study in r²SCAN, by up to 2 eV in the widest gaps."}, "notes": ["At a charge of −1 or above, the vacancy's holes can bond the anions around it in many ways. So further starting structures brought those anions together, or moved one towards the empty site. The most promising new structures, if any, were also relaxed in r²SCAN, and count where it finds them clearly lower. A still lower one isn't ruled out.", "Only the nearest neighbours are listed, so longer bonds may be left out.", "The remaining notes are on the crystal's structure and ground state.", "The gap in r²SCAN is typically 20 to 30% too narrow, by our tests."], "caution": "Some of these results are doubtful; see the notes after them.", "values": {"host_band_gap_eV": 5.57, "stable_charges": null, "transition_levels": [{"charges": "+3/+1", "above_valence_band_eV": null, "below_conduction_band_eV": null}, {"charges": "+1/0", "above_valence_band_eV": 1.36, "below_conduction_band_eV": 4.21}, {"charges": "0/-1", "above_valence_band_eV": 1.49, "below_conduction_band_eV": 4.08}, {"charges": "-1/-2", "above_valence_band_eV": 1.5, "below_conduction_band_eV": 4.07}, {"charges": "-2/-3", "above_valence_band_eV": 1.57, "below_conduction_band_eV": 4.0}]}, "structure": {"origin_choice": 2, "cell": {"a": 9.068}, "sites": [["Ca", "8a", 0.125, 0.125, 0.125], ["Sc", "16d", 0.5, 0.5, 0.5], ["O", "32e", 0.2662, 0.2662, 0.2662]], "relaxed_in": "r²SCAN", "starting_structure": "a calculated one from the Open Quantum Materials Database"}, "ground_state": {"method": "r²SCAN", "program": "our DFT code", "energy_above_hull_meV_per_atom": 25, "magnetic_order": "none"}, "notes_on_the_results": {"notes": ["Charges from +3 to −3 were calculated, in a supercell of 84 atoms whose images lie 11.1 Å apart. There, at one mean-value k-point, away from Γ, VASP relaxed 46 defect structures with PBEsol, and then, with r²SCAN, the best at each charge that the defect held. A relaxation stops, often at its first step in the second functional, once it is predicted to gain under 4 meV more in the first or 8 meV in the second, and that gain is counted. One that runs out of steps may have up to 50 meV left. The size correction (after Kumagai and Oba) uses a static permittivity of 16.3.", "VASP then ran HSE06 on seven of the defect's structures and on the perfect cell, with the atoms held. Those are the states that were stable in r²SCAN or might become so, and the hybrid hasn't tested any other charge. The valence-band top is the perfect cell's highest level, moved by r²SCAN's step from its k-point to the true top, and the gap of 5.6 eV is HSE06's by our DFT code.", "As the Fermi level rises through the gap, the defect's charge seems to go from +3 to +1, then 0, then −1, then −2, then −3. (+3/+1) isn't settled: at a charge of +2, its electron might trap itself in so polar a crystal, and no distortion that would trap it was calculated. Whatever that state's energy, the charges +3 and +1 cross 0.44 eV above the valence-band top and 5.13 eV below the conduction-band bottom. The charge of +1 may not be stable at all, since the state at a charge of +2 may lie lower. (+1/0) lies 1.36 eV above the valence-band top and 4.21 eV below the conduction-band bottom. (0/−1) lies 1.49 eV above the valence-band top and 4.08 eV below the conduction-band bottom. (−1/−2) lies 1.50 eV above the valence-band top and 4.07 eV below the conduction-band bottom. (−2/−3) lies 1.57 eV above the valence-band top and 4.00 eV below the conduction-band bottom.", "Counting from the valence-band top, the study from r²SCAN's energies, in the same gap, has (+3/+1) unsettled at 0.41 eV; (+1/−2) unsettled at 1.18 eV; (−2/−3) at 1.90 eV. That study's energy at a charge of −2 isn't plain r²SCAN's, whose self-interaction tends to spread a carrier. The trapped hole's energy is taken from its orbital, as calculated in the same structure without that carrier.", "At a charge of −3, its 6 nearest O (at first 2.13 Å away) move about 0.4 Å outwards. At a charge of −2, with one unpaired electron and 79% of the atoms' spin on one O, its 6 nearest O (at first 2.13 Å away) move by 0.2 to 0.5 Å outwards. At a charge of −1, its 6 nearest O (at first 2.13 Å away) move by up to 0.8 Å outwards and 0.5 Å inwards, and two O have formed a bond of 1.52 Å. At a charge of 0, with one unpaired electron and 93% of the atoms' spin on two O, one O atom nearby moves 1.0 Å, and then has 1 O at 1.36 Å, while one other O atom moves 0.9 Å. At a charge of +1, one O atom nearby moves 1.9 Å, into the empty site, and then has 2 O at 1.49 Å.", "At a charge of 0, HSE06 leaves a force of 1.6 eV/Å, net of any in the perfect cell, on an atom, so that state might gain up to some tenths of an eV by relaxing. With self-interaction taken out, the study in r²SCAN traps a hole 1.90 eV from the valence-band top, at a charge of −2. Methods can differ by half an eV or more on such a carrier, even on one structure.", "The study in r²SCAN has these doubts, which the hybrid hasn't tested. With the Fermi level at the valence-band top, Ca on Sc's site and a distant vacancy of Ca together cost 1.9 eV less, so there this vacancy may turn into such a pair.", "The charges 0, −1 and −2 are stable by 0.06 eV at most, which is within this method's error, so they may not all be stable. HSE06 often makes so wide a gap too narrow, by a few tenths of an eV or, in the widest, by over 2 eV, so levels may lie further from one edge or both than is given, and one just inside the true gap may be missed.", "The remaining notes are on the crystal's structure and ground state.", "The crystal lies 25 meV per atom above another structure of this formula, a measured one (COD 1528585) in space group Pnma."]}, "run_times": {"this_property": ["Our DFT code, r²SCAN single point (14 atoms, 4×4×4 k-mesh): 6 s on 4 vCPUs (Intel Xeon).", "Our DFT code, HSE06 single point with band energies (14 atoms, 3×3×3 k-mesh, bands at 1 k-point): 11 s on 16 vCPUs (Intel Xeon).", "Our DFT code, r²SCAN single point with band energies (14 atoms, 5×5×5 k-mesh, bands at 4 k-points): 6 s on 4 vCPUs (Intel Xeon).", "Our DFT code, r²SCAN DFPT Γ-point phonons, permittivity and Born charges with their ground state (14 atoms, 4×4×4 k-mesh, further k-points of its own for the field's response): 21 s on 16 vCPUs (AMD EPYC).", "pydefect, finite-size charge corrections, 66 runs: 2 to 4 s each on 4 vCPUs, summing to 2.5 min.", "Its runs, timed or not, include those on the perfect crystal, and the semilocal search for the defect's structures."]}}